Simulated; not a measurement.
{"formula": "In2AlAs3", "space_group": "I-4m2", "property": "refractive index and optical absorption", "method": {"name": "r²SCAN+rVV10 by independent particles, moved to HSE06's gap, without excitons, local fields, phonons or spin–orbit coupling", "program": "dft", "known_error": "In our tests on 54 crystals with direct gaps over 1.2 eV, it missed the refractive index measured below the gap by 3% on average, while Abbe numbers were about a quarter too high, and absorption near the edge was often only half the measured."}, "notes": ["The onsets share the error of HSE06's gap. In our tests on 150 semiconductors to which it gave 1 to 4 eV, HSE06 missed the measured gap by 0.3 eV on average, and was up to about 1 eV too narrow in ionic ones."], "caution": "Some of these results are doubtful; see the notes after them.", "structure": {"cell": {"a": 4.196, "c": 17.836}, "sites": [["In", "4e", 0, 0, 0.3374], ["Al", "2a", 0, 0, 0], ["As", "2c", 0, 0.5, 0.25], ["As", "4f", 0, 0.5, 0.5742]], "relaxed_in": "r²SCAN+rVV10", "starting_structure": "a calculated one, made by putting other elements into a structure from the Materials Project or the Crystallography Open Database and relaxing it with the learned potential PET-OMat"}, "values": {"refractive_index_at_long_wavelengths": 3.17, "electronic_permittivity": 10.0, "refractive_index_at_589_nm": 3.62, "refractive_index_at_589_nm_by_polarisation": {"across c": 3.61, "along c": 3.64}, "birefringence_at_long_wavelengths": 0.004, "birefringence_at_589_nm": 0.033, "abbe_number": null, "onset_of_direct_absorption_at_1_per_μm_eV": 1.22, "onset_above_band_gap_eV": 0.09, "onset_of_direct_absorption_at_10_per_μm_eV": 2.49, "direct_absorption_at_589_nm_per_μm": 5.7, "efficiency_of_an_ideal_solar_cell_0.5_μm_thick_by_direct_absorption_percent": 29.8}, "ground_state": {"method": "r²SCAN+rVV10", "program": "dft", "energy_above_hull_meV_per_atom": 13, "magnetic_order": "none"}, "notes_on_the_results": {"notes": ["Every transition is moved up by 0.30 eV, which makes the least direct gap 1.13 eV, as in HSE06. That is also its band gap.", "The transition across r²SCAN+rVV10's least direct gap, at Γ, is allowed: its Kane energy 2|p|²/m is 10 eV, as a mean over polarisations (15 across c and 0.00 along c). That is summed over the 2 transitions within about 0.03 eV of the lowest.", "Some polarisation reaches 1 per μm at 1.16 eV, and at 1.38 eV all of them do, a spread of 0.21 eV. By axis, it is first reached at 1.16 eV across c and 1.38 eV along c.", "Up to 8 eV, the mean ε₂, smoothed, has peaks of 11 at 3.0 eV and 24 at 4.6 eV.", "Light of 589 nm lies above the direct gap, so the index there is the real part of a complex one, which we haven't tested and which can change fast with the wavelength. The mean index rises by 0.6177 from 656 to 486 nm, for an Abbe number of 4.2, which doesn't count, since the crystal absorbs at or near those wavelengths.", "Sunlight (AM1.5G) offers 43.6 mA/cm² above the band gap of 1.13 eV, of which a film 500 nm thick on a mirror, with no reflection at its front, absorbs 38.9. With only the radiative loss of a perfect absorber with that gap, a film's efficiency would be 29.8%.", "Spin–orbit coupling, which is left out, narrows the band gap by 0.10 eV, and may move the onsets by as much.", "The remaining notes are on the crystal's structure and ground state.", "At its size, the gap in r²SCAN+rVV10 is typically 20 to 40% too narrow, by our tests, and can be under half the real one."]}, "run_times": {"this_property": ["HSE06 single point (6 atoms, 147 k-points): 51 s on 16 vCPUs (Intel Xeon).", "r²SCAN+rVV10 single point with independent-particle optics, 2 runs (6 atoms, 243 k-points): 18 s (1 k-point for the optics, 10 empty bands) and 1.8 min (29 empty bands) on 4 vCPUs (Intel Xeon).", "Together these used 22 vCPU-minutes."]}}